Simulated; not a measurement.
{"formula": "GeIrSe", "space_group": "P2_1", "property": "relaxed structure and formation energy", "method": {"name": "r²SCAN", "program": "our DFT code", "known_error": "On compounds other than oxides and halides in our tests, it missed measured formation enthalpies by 0.06 eV per atom and volumes by 1.6% on average. Its competing phases and elements may have used any of our builds. Put on one zero, their energies agreed within 0.13 meV per atom in nine of ten, but about one magnetic run in fifty ended in another state."}, "notes": ["A learned potential took the relaxation's first steps, and DFT finished it. No distortion of lower symmetry was looked for, except any that an order of spins or orbitals brings, so the crystal may be unstable against one.", "The values with spin–orbit coupling rest on a further run, with no atom moved. All the others leave it out. In our tests on six compounds, our DFT code and VASP differed by 0.01 eV per atom on average in the coupling's effect on the formation energy.", "The hull is built from a list of measured and predicted phases of these elements, in the same method. Most of those were relaxed by a learned potential and then loosely by DFT, which in a few left the potential's cell as it was.", "In our tests the cohesive energies of 22 transition metals missed by 0.4 eV per atom on average, and a compound carries its elements' errors in proportion.", "A label such as Ge1 counts that element's sites, in the structure's order.", "The formation energy is relative to diamond Ge, fcc Ir and trigonal Se.", "With spin–orbit coupling a gap in r²SCAN is usually too narrow, so it needn't be nearer the real one than the gap without."], "caution": "Some of these results are doubtful; see the notes after them.", "values": {"formation_energy_eV_per_atom": -0.462, "energy_above_hull_meV_per_atom": 43, "cohesive_energy_eV_per_atom": 4.97, "band_gap_eV": 0.96, "gap_is_direct": false, "least_direct_gap_eV": 1.05, "density_g_per_cm3": 10.55, "volume_Å3_per_atom": 18.05, "magnetic_order": "none", "formation_energy_with_spin_orbit_eV_per_atom": -0.449, "band_gap_with_spin_orbit_eV": 0.82, "least_direct_gap_with_spin_orbit_eV": 0.82, "dimensions_of_bonding": 3, "is_polar": true, "nearest_neighbours_Å": {"Ge–Ir": 2.4, "Ir–Se": 2.45}, "neighbours": {"Ge1": "3 Ir (1 at 2.47, 1 at 2.54 and 1 at 2.55 Å) and 3 Se (1 at 2.53, 1 at 3.21 and 1 at 3.26 Å) [2 more Se at 3.44 to 3.52 Å]", "Ge2": "3 Ir (1 at 2.40, 1 at 2.44 and 1 at 2.47 Å) and 1 Se at 2.57 Å [2 more Se at 3.31 to 3.37 Å]", "Ir1": "3 Ge (1 at 2.40, 1 at 2.47 and 1 at 2.54 Å), 3 Se (1 at 2.45, 1 at 2.49 and 1 at 2.58 Å) and 1 Ir at 2.93 Å", "Ir2": "3 Ge (1 at 2.44, 1 at 2.47 and 1 at 2.55 Å), 3 Se (1 at 2.45, 1 at 2.49 and 1 at 2.52 Å) and 1 Ir at 2.93 Å", "Se1": "3 Ir (1 at 2.49, 1 at 2.52 and 1 at 2.58 Å) and 1 Ge at 2.57 Å [SeIr₃Ge tetrahedron, angles 101 to 120°]", "Se2": "3 Ir (2 at 2.45 and 1 at 2.49 Å) and 2 Ge at 2.53 and 3.21 Å"}, "shortest_distances_of_other_pairs_Å": {"Ge–Ge": 3.23}, "lowest_mixture_of_other_formulas": [{"formula": "Ge3Ir2Se3", "space_group": "R-3", "share_of_atoms": 0.889, "formation_energy_eV_per_atom": -0.522, "structure_is_from": "the Materials Project"}, {"formula": "Ir", "share_of_atoms": 0.111}], "energy_above_that_mixture_meV_per_atom": 2}, "structure": {"cell": {"a": 6.167, "b": 6.13, "c": 6.267, "beta": 113.92}, "sites": [["Ge", "2a", 0.1481, 0, 0.1285], ["Ge", "2a", 0.345, 0.494, 0.4279], ["Ir", "2a", 0.2708, 0.139, 0.5432], ["Ir", "2a", 0.2771, 0.64, 0.0442], ["Se", "2a", 0.1539, 0.7529, 0.6243], ["Se", "2a", 0.3368, 0.2591, 0.9382]], "relaxed_in": "r²SCAN", "before_relaxation": {"source": "a calculated one from the Alexandria database", "space_group": "P2_1", "cell": {"a": 6.214, "b": 6.18, "c": 6.324, "beta": 113.98}, "sites": [["Ge", "2a", 0.1473, 0, 0.1309], ["Ge", "2a", 0.3458, 0.4947, 0.4282], ["Ir", "2a", 0.2695, 0.1401, 0.5448], ["Ir", "2a", 0.2778, 0.642, 0.0446], ["Se", "2a", 0.1547, 0.7559, 0.6254], ["Se", "2a", 0.3359, 0.2613, 0.9396]]}}, "notes_on_the_results": {"notes": ["Through its 3 Se, Ge1 shares an edge with 1 Ir, and corners with 3 Ge (Ge–Se–Ge 77 to 113°) and 7 Ir. Through its 1 Se, Ge2 shares corners with 1 Ge (Ge–Se–Ge 113°) and 3 Ir. Through its 3 Se, Ir1 shares corners with 6 Ge and 6 Ir (Ir–Se–Ir 74 to 125°). Through its 3 Se, Ir2 shares an edge with 1 Ge, and corners with 4 Ge and 6 Ir (Ir–Se–Ir 74 to 125°).", "The crystal lies 43 meV per atom above another structure of this formula, one built by analogy with a form of IrGeAs, in space group P2_1/c. That structure has a formation energy of −0.505 eV per atom and 18.1 Å³ per atom, and is listed with 12 atoms in its primitive cell. On its own mesh of k-points, that structure's gap is 1.0 eV in r²SCAN.", "The relaxed crystal is itself among the listed phases, one from Alexandria.", "No moments survive from a start with parallel spins.", "The band gap is indirect, from a point near k = (0.42, 0, 0.08) to the zone-boundary point k = (0, 0, 0.5). The least direct gap lies at a point near k = (0.27, 0.42, −0.56). Here k is in the reciprocal axes of the conventional cell.", "At its size, the gap in r²SCAN is typically 20 to 40% too narrow, by our tests, and can be under half the real one."]}, "run_times": {"relaxation_and_ground_state": ["The learned potential PET-MAD, first guess at the structure, which DFT may not use (12 atoms): 15 s on 4 vCPUs (AMD EPYC).", "Our DFT code, r²SCAN single point, 3 runs (12 atoms): from 14 s (36 k-points) to 40 s (180 k-points) on 4 vCPUs (AMD EPYC), summing to 90 s.", "Our DFT code, r²SCAN relaxation (12 atoms, 48 k-points, 8 steps): 37 s on 4 vCPUs (Intel Xeon).", "Our DFT code, r²SCAN relaxation (12 atoms, 96 k-points, 4 steps): 13 s on 16 vCPUs (AMD EPYC).", "Our DFT code, r²SCAN single point with band energies, 2 runs (12 atoms, 48 k-points): 10 s (bands at 75 k-points) and 19 s (bands at 113 k-points) on 16 vCPUs (AMD EPYC).", "Our DFT code, r²SCAN single point with band energies, 2 runs (12 atoms, 48 k-points): 16 s (bands at 15 k-points) and 23 s (bands at 60 k-points) on 4 vCPUs (AMD EPYC).", "Our DFT code, r²SCAN+SOC single point with band energies, 2 runs (12 atoms, 36 k-points): 20 s (with a search for the band edges over many further k-points) and 21 s (bands at 14 k-points) on 16 vCPUs (AMD EPYC).", "Together these used 34 vCPU-minutes."]}}